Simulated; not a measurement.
{"formula": "Hf3Zr3CoAl2", "space_group": "P-62m", "property": "plasma frequency and Fermi velocity", "method": {"name": "r²SCAN", "program": "The DFT code and BoltzTraP2 26.3.1", "known_error": "In our tests on 28 metals, its plasma frequencies missed the measured ones by 13% in the median and were mostly too high, most of all in the magnets Fe and FeSn, at 1.7 and 2.6 times the measured."}, "notes": ["BoltzTraP2 interpolated the bands from 132 irreducible k-points. The sums over the Fermi surface are at 300 K, without spin–orbit coupling. The plasma frequency is Drude's, unscreened. All electrons are taken to have one mean free path λ, which isn't calculated. Correlations that make electrons heavier are left out.", "These are the figures of the magnetic order that is given, and can change much with that order.", "The remaining notes are on the crystal's structure and ground state.", "r²SCAN puts the magnetic metals Cr, Fe and Co too low in energy beside many of their compounds, so one that has been made can seem unstable, most of all where that element is among its competing phases."], "caution": "The crystal's structure or ground state is in some doubt; see the notes after the results.", "structure": {"cell": {"a": 7.866, "c": 3.332}, "sites": [["Hf", "3f", 0.2465, 0, 0], ["Zr", "3g", 0.5994, 0, 0.5], ["Co", "1b", 0, 0, 0.5], ["Al", "2c", "1/3", "2/3", 0]], "relaxed_in": "r²SCAN", "starting_structure": "a calculated one from the Open Quantum Materials Database"}, "values": {"plasma_frequency_eV": 3.62, "rms_fermi_velocity_1e5_m_per_s": 2.91, "resistivity_times_mean_free_path_1e-16_ohm_m2": 12.5, "lowest_plasma_frequency_eV": 2.17, "highest_plasma_frequency_eV": 5.47, "resistivity_times_mean_free_path_along_best_axis_1e-16_ohm_m2": 6.45, "resistivity_times_mean_free_path_along_worst_axis_1e-16_ohm_m2": 23.4, "spin_polarisation_of_current_percent": 9}, "ground_state": {"method": "r²SCAN", "program": "dft", "energy_above_hull_meV_per_atom": 12, "magnetic_order": "ferromagnetic", "kind_of_order_is_decided_in_this_method": false}, "notes_on_the_results": {"notes": ["The plasma frequency is 2.17 eV in the ab plane and 5.47 along c, with a root mean square of 3.62.", "The resistivity times λ is 23.4 × 10⁻¹⁶ Ω m² in the ab plane and 6.45 along c, with a harmonic mean of 12.5.", "The mean plasma frequency is 2.67 eV for the majority spin and 2.45 eV for the minority spin, which add in squares. In these sums the two spins have 0.50 and 0.68 states per eV and atom, with root-mean-square velocities of 3.30 and 2.59 × 10⁵ m/s. With one relaxation time, the current's spin polarisation is 9%, in favour of the majority spin.", "The remaining notes are on the crystal's structure and ground state.", "DFT often gives a metal weak moments that the real one lacks, so this one's may not be real."]}, "run_times": {"this_property": ["r²SCAN single point with band energies, 3 runs (9 atoms, 735 k-points, spin-polarised): from 45 s (bands at 56 k-points) to 74 s (bands at 320 k-points) on 16 vCPUs (AMD EPYC), summing to 2.8 min.", "BoltzTraP2, band interpolation and Boltzmann transport, 2 runs (9 atoms, 19 bands): 9 s (132 irreducible k-points) and 10 s (56 irreducible k-points) on 4 vCPUs (AMD EPYC).", "Together these used 46 vCPU-minutes."]}}